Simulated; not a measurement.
{"formula": "Ni2PdSe4", "space_group": "P-1", "property": "orbital make-up of the electronic states", "method": {"name": "r²SCAN, with Löwdin's projections of the states", "program": "our DFT code", "known_error": "In our tests on 61 crystals, our DFT code and VASP agreed within 0.05 eV on a centre and 1 point on a share nine times in ten, but another choice of orbitals often changes a share by 10 to 60% of itself, and typically moves a centre by 0.1 eV, or by 0.3 for an early metal's d and 0.7 for a metal's p."}, "notes": ["Our DFT code projects the states on free atoms' orbitals, made orthogonal by Löwdin's method, and our own script averages over energy, so counts and shares are approximate.", "A shell's centre is the mean energy of the middle 80% of its filled states, over all its element's atoms, and its marks are the means around their 10% and 90% points. Its count includes its share of the bonds, so a formally empty shell has one too.", "Energies are from the Fermi level, and states are counted down to −12 eV, or −17 for Se 4p. A shell may have gaps between its marks, so its centre is a mean and needn't be a level. Weight in a distant band can pull a mark far out, and the centre too.", "Densities of states are of both spins, and are converged to about 5%, except beside narrow peaks and in dips. Those at the Fermi level are averaged over about 0.1 eV, so beside a steep edge they take in its tail.", "The rest of the states lies in shells that aren't named, such as most elements' outer s, or in no orbital, as between the atoms. Most metals' empty p shells aren't projected on, so their neighbours' counts and shares take in part of that weight.", "These states are calculated without spin–orbit coupling, which would split Se 4p."], "structure": {"cell": {"a": 3.921, "b": 5.986, "c": 6.141, "alpha": 65.45, "beta": 78.53, "gamma": 84.56}, "sites": [["Ni", "2i", 0.3611, 0.3135, 0.4505], ["Pd", "1a", 0, 0, 0], ["Se", "2i", 0.0989, 0.4632, 0.7406], ["Se", "2i", 0.4233, 0.0433, 0.2555]], "relaxed_in": "r²SCAN", "starting_structure": "a calculated one from the Alexandria database"}, "values": {"filled_shells": {"Ni 3d": {"electrons_per_atom": 8.7, "centre_eV": -2.16, "lower_mark_eV": -4.2, "upper_mark_eV": -0.8}, "Pd 4d": {"electrons_per_atom": 8.9, "centre_eV": -3.54, "lower_mark_eV": -5.5, "upper_mark_eV": -1.8}, "Se 4p": {"electrons_per_atom": 4.4, "centre_eV": -4.0, "lower_mark_eV": -6.2, "upper_mark_eV": -1.0}}, "states_at_the_fermi_level_per_eV_per_atom": 0.54, "mean_states_per_eV_per_atom_in_ranges_from_the_fermi_level": {"−1.5 to 0 eV": 0.74, "−0.3 to 0 eV": 0.55, "0 to 0.3 eV": 0.48, "0 to 1.5 eV": 0.58}, "shares_at_the_fermi_level_percent": {"Se 4p": 46, "Ni 3d": 37, "Pd 4d": 11, "the rest": 6}, "states_at_the_fermi_level_per_eV_per_atom_of_its_element": {"Ni 3d": 0.7, "Pd 4d": 0.4, "Se 4p": 0.44}}, "ground_state": {"method": "r²SCAN", "program": "our DFT code", "energy_above_hull_meV_per_atom": 39, "magnetic_order": "none"}, "notes_on_the_results": {"notes": ["Within 1.5 eV of the Fermi level the density of states, per eV and atom and averaged over about 0.1 eV, is highest (1.22) at the lower end of that range. Within 1.5 eV of the Fermi level it is lowest (0.47) at +0.15 eV."]}, "run_times": {"this_property": ["Our DFT code, r²SCAN single point with density of states (7 atoms, 441 k-points, 2,448-point k-mesh for the density of states): 50 s on 16 vCPUs (AMD EPYC)."]}}